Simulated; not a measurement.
{"formula": "Cs4RbK3Cl8", "space_group": "R-3m", "property": "orbital make-up of the electronic states", "method": {"name": "r²SCAN+rVV10, with Löwdin's projections of the states", "program": "our DFT code", "known_error": "In our tests on 61 crystals, our DFT code and VASP agreed within 0.05 eV on a centre and 1 point on a share nine times in ten, but another choice of orbitals often changes a share by 10 to 60% of itself, and typically moves a centre by 0.1 eV, or by 0.3 for an early metal's d and 0.7 for a metal's p."}, "notes": ["Our DFT code projects the states on free atoms' orbitals, made orthogonal by Löwdin's method, and our own script averages over energy, so counts and shares are approximate.", "A shell's centre is the mean energy of the middle 80% of its filled states, over all its element's atoms, and its marks are the means around their 10% and 90% points. Its count includes its share of the bonds, so a formally empty shell has one too.", "Energies are from the valence-band top, and states are counted down to −17 eV. A shell may have gaps between its marks, so its centre is a mean and needn't be a level. Weight in a distant band can pull a mark far out, and the centre too.", "The shares of the highest filled and the lowest empty state are means over any states that are degenerate with them. Those within 0.3 eV can differ, since a flatter band nearby can outweigh that state.", "The empty d shell of Cs isn't projected on, so the other atoms' shares take in part of that weight.", "These states are calculated without spin–orbit coupling, which would split Cs 5p and Rb 4p.", "The remaining notes are on the crystal's structure and ground state.", "The gap of a halide in r²SCAN+rVV10 is typically 25 to 35% too narrow, by our tests."], "caution": "Some of these results are doubtful; see the notes after them.", "structure": {"cell": {"a": 9.284, "c": 23.255}, "sites": [["Cs", "3a", 0, 0, 0], ["Cs", "9e", 0.5, 0, 0], ["Rb", "3b", 0, 0, 0.5], ["K", "9d", 0.5, 0, 0.5], ["Cl", "6c", 0, 0, 0.2405], ["Cl", "18h", 0.1636, 0.8364, 0.0918]], "relaxed_in": "r²SCAN+rVV10", "starting_structure": "a calculated one from the Alexandria database"}, "values": {"filled_shells": {"Cs 5p": {"electrons_per_atom": 6.0, "centre_eV": -5.9, "lower_mark_eV": -6.1, "upper_mark_eV": -5.7}, "Rb 4p": {"electrons_per_atom": 6.0, "centre_eV": -8.07, "lower_mark_eV": -8.1, "upper_mark_eV": -8.0}, "K 3p": {"electrons_per_atom": 6.0, "centre_eV": -10.9, "lower_mark_eV": -11.0, "upper_mark_eV": -10.8}, "Cl 3p": {"electrons_per_atom": 5.8, "centre_eV": -0.34, "lower_mark_eV": -0.7, "upper_mark_eV": -0.1}}, "shares_within_0.3_eV_of_the_valence_band_top_percent": {"Cl 3p": 96, "the rest": 4}, "shares_within_0.3_eV_of_the_conduction_band_bottom_percent": {"Cl 3p": 2, "the rest": 98}, "shares_of_the_highest_filled_state_percent": {"Cl 3p": 97, "the rest": 3}, "shares_of_the_lowest_empty_state_percent": {"the rest": 100}}, "ground_state": {"method": "r²SCAN+rVV10", "program": "our DFT code", "energy_above_hull_meV_per_atom": 31, "magnetic_order": "none"}, "notes_on_the_results": {"notes": ["The highest energy at which Cs 5p holds most of the states is −5.63 eV, and the next band begins 4.70 eV above that. The highest energy at which Rb 4p holds most of the states is −8.03 eV, and the next band begins 1.80 eV above that. The highest energy at which K 3p holds most of the states is −10.78 eV, and the next band begins 2.65 eV above that.", "The rest of the states lies in shells that aren't named, such as most elements' outer s, or in no orbital, as between the atoms. At the conduction-band bottom it is so large that the named shells are a poor description. Most metals' empty p shells aren't projected on, so their neighbours' counts and shares take in part of that weight."]}, "run_times": {"this_property": ["Our DFT code, r²SCAN+rVV10 single point with density of states (16 atoms, 4×4×4 k-mesh, 8×8×8 k-mesh for the density of states): 42 s on 16 vCPUs (Intel Xeon)."]}}